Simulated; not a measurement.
{"formula": "C4H12Cl4FeN", "space_group": "Pma2", "property": "relaxed structure and formation energy", "method": {"name": "r²SCAN+rVV10", "program": "dft", "known_error": "On molecular and organic crystals with hydrogen in our tests, none with a Hubbard U, it put 14 formation energies 0.1 eV per atom below their measured enthalpies, and made volumes 5% too small, on average. Its competing phases and elements may have used any of our builds. Put on one zero, their energies agreed within 0.13 meV per atom in nine of ten, but about one magnetic run in fifty ended in another state."}, "notes": ["The hull is built from a list of measured and predicted phases of these elements, in the same method. Most of those were relaxed by a learned potential and then loosely by DFT, which in a few left the potential's cell as it was.", "In our tests the cohesive energies of 22 transition metals missed by 0.4 eV per atom on average, and a compound carries its elements' errors in proportion.", "The formation energy leaves out zero-point energy, which matters with so much hydrogen.", "The cohesive energy is relative to free atoms, and not to free molecules.", "An organic compound can lie far above the hull and still keep, since its bonds change only over high barriers.", "The groups are judged by their atoms' distances, and leave out bonds to metals.", "A label such as H1 counts that element's sites, in the structure's order.", "The formation energy is relative to N₂ molecules, H₂ molecules, ferromagnetic bcc Fe, graphite and Cl₂ molecules.", "Another structure of this formula may hold other molecules, as an isomer does, and then isn't a form of the same compound.", "Without a U, the gap in r²SCAN+rVV10 of a compound with moments on an open d shell can be several times too narrow.", "r²SCAN+rVV10 can choose the wrong magnetic order, or give one to a crystal that really has none."], "structure": {"cell": {"a": 13.864, "b": 6.358, "c": 6.192}, "sites": [["N", "2a", 0, 0, 0.0221], ["H", "4d", 0.088, 0.1378, 0.261], ["H", "4d", 0.035, 0.7773, 0.2628], ["H", "4d", 0.0634, 0.8114, 0.7801], ["H", "4d", 0.0465, 0.3138, 0.0582], ["H", "4d", 0.1437, 0.8962, 0.9873], ["H", "4d", 0.1041, 0.0787, 0.7865], ["Fe", "2c", 0.25, 0.5704, 0.4288], ["C", "4d", 0.0266, 0.1824, 0.1618], ["C", "4d", 0.0841, 0.9425, 0.883], ["Cl", "2c", 0.25, 0.4788, 0.088], ["Cl", "2c", 0.25, 0.9185, 0.4412], ["Cl", "4d", 0.1193, 0.4503, 0.5849]], "relaxed_in": "r²SCAN+rVV10", "before_relaxation": {"source": "a calculated one from the Materials Project", "space_group": "Pma2", "cell": {"a": 14.669, "b": 6.597, "c": 6.699}, "sites": [["N", "2a", 0, 0, 0], ["H", "4d", 0.0204, 0.148, 0.2864], ["H", "4d", 0.0247, 0.6942, 0.0949], ["H", "4d", 0.0572, 0.8997, 0.7209], ["H", "4d", 0.0928, 0.2371, 0.0918], ["H", "4d", 0.1185, 0.819, 0.9364], ["H", "4d", 0.1266, 0.0765, 0.8552], ["Fe", "2c", 0.25, 0.5783, 0.4141], ["C", "4d", 0.0241, 0.1847, 0.1286], ["C", "4d", 0.0815, 0.9448, 0.8685], ["Cl", "2c", 0.25, 0.505, 0.088], ["Cl", "2c", 0.25, 0.9133, 0.4482], ["Cl", "4d", 0.1241, 0.4584, 0.5523]]}}, "values": {"formation_energy_eV_per_atom": -0.457, "energy_above_hull_meV_per_atom": 70, "cohesive_energy_eV_per_atom": 3.81, "band_gap_eV": 2.26, "gap_is_direct": false, "least_direct_gap_eV": 2.35, "density_g_per_cm3": 1.65, "volume_Å3_per_atom": 12.41, "magnetic_order": "antiferromagnetic", "kind_of_order_is_decided_in_this_method": true, "net_moment_μB_per_formula_unit": 0.0, "covalent_groups_of_non_metals_per_formula_unit": {"C4H12N": 1}, "dimensions_of_bonding": 0, "is_polar": true, "nearest_neighbours_Å": {"H–C": 1.09, "N–C": 1.49, "Fe–Cl": 2.19}, "neighbours": {"N": "4 C at 1.49 Å", "H1, H2, H3, H4, H5 and H6": "1 C at 1.09 Å", "Fe": "4 Cl (3 at 2.19 and 1 at 2.21 Å) [FeCl₄ tetrahedron]", "C1 and C2": "3 H at 1.09 Å and 1 N at 1.49 Å", "Cl1, Cl2 and Cl3": "1 Fe at 2.19 to 2.21 Å"}, "lowest_mixture_of_other_formulas": [{"formula": "CH4", "space_group": "I-43m", "share_of_atoms": 0.455, "formation_energy_eV_per_atom": -0.258, "structure_is_from": "the Materials Project"}, {"formula": "NH4FeCl4", "space_group": "I4_1/a", "share_of_atoms": 0.455, "formation_energy_eV_per_atom": -0.904, "structure_is_from": "OQMD"}, {"formula": "C", "share_of_atoms": 0.091}], "energy_above_that_mixture_meV_per_atom": 70}, "measured": ["Measured at 295 K: a = 14.275 Å, b = 6.447 Å and c = 6.453 Å (Binns et al., Acta Crystallographica B, 2017; COD 2311720). The relaxed volume is 8.1% smaller. In the measured cell, the relaxed fractional coordinates put every atom but H within 0.20 Å of its measured place, and every H within 0.26 Å. A measured place of H is often rough, above all where it was found with X-rays, which hardly see H and put it too near the atom that it is bonded to.", "Measured: volume 13.50 Å³/atom (295 K, diffraction)."], "notes_on_the_results": {"notes": ["DFT reaches this structure both by itself and after a learned potential has taken the relaxation's first steps. No distortion of lower symmetry was looked for, except any that an order of spins or orbitals brings, so the crystal may be unstable against one.", "The strongest bonds, judged by their lengths, form separate C₄H₁₂N and FeCl₄ groups, and the shortest contact between those is H–Cl at 2.68 Å. Between atoms other than H it is Cl–Cl at 3.37 Å.", "Another structure of this formula, in space group Pbcm, lies 1 meV per atom below the crystal, which counts as a tie, and its volume is about 2% larger.", "The band gap is indirect, from the zone-boundary point k = (0.5, 0, 0) to the zone-boundary point k = (0.5, 0.5, 0.5). The least direct gap lies at the zone-boundary point k = (0, 0.5, 0). Here k is in the reciprocal axes of the conventional cell."]}, "run_times": {"relaxation_and_ground_state": ["The learned potential PET-OMat, first guess at the structure, which DFT may not use (44 atoms): 12 s on 4 vCPUs (AMD EPYC).", "r²SCAN+rVV10 single point, 24 runs (spin-polarised): from 8 s (44 atoms, 16 k-points, light settings) to 48 s (88 atoms, 16 k-points, light settings) on 16 vCPUs (Intel Xeon), summing to 10 min.", "r²SCAN+rVV10 single point (44 atoms, 18 k-points, light settings): 20 s on 4 vCPUs (Intel Xeon).", "r²SCAN+rVV10 relaxation, 6 runs (44 atoms, spin-polarised): from 13 s (18 k-points, 2 steps) to 86 s (72 k-points, 4 steps) on 16 vCPUs (Intel Xeon), summing to 4.3 min.", "r²SCAN+rVV10 single point with band energies, 2 runs (44 atoms, 72 k-points, spin-polarised): 57 s (bands at 39 k-points) and 83 s (bands at 63 k-points) on 16 vCPUs (Intel Xeon).", "Together these used 4.5 vCPU-hours."]}}